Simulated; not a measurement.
{"material": "amorphous Zn₆₈Ge₁₉In₁₃ oxide", "family": "amorphous oxide semiconductors", "design": {"base": "Zn", "second": "Ge", "second_percent": 19, "third": "In", "third_percent": 13, "fourth": null, "fourth_percent": 0}, "nominal_atomic_percent": {"Ge": 8.43, "In": 5.76, "O": 55.65, "Zn": 30.16}, "method": "One cell of this glass, which learned potentials quenched from the melt and DFT then relaxed. One cell's values scatter about the glass's. Springs kept the hot anions from pairing. So fast a quench leaves more disorder than a real glass has, and the composition may really crystallise or unmix. VASP then calculated the cells in r²SCAN+rVV10 at one k-point, without spin. A cell counts as relaxed if no force is over 0.15 eV/Å. A learned potential proposes how the ions follow a strain or a field, and directions in which it slides are pinned. That can leave one cell's modulus a fifth too high. The moduli are Voigt's averages, an upper bound. Neighbours are counted within 1.32 times the cation's usual distance to its three nearest anions, and their means are over the cations. The mean bond length averages each kind of bond's median. The formation energy is from the elements' crystals and molecules, whose runs had their own cutoff and k-meshes, with no correction. The electrons' responses are plain r²SCAN's. ε∞ is from our DFT code, by perturbation theory on a 3×3×3 mesh, with the cells as VASP had relaxed them. The ions' part of κ is VASP's, with Born charges from a finite field at one k-point. The spectrum is VASP's, of independent electrons on a 3×3×3 mesh, with the empty bands raised by HSE06's shift. Tauc's line is fitted where α is 30,000 to 200,000 per cm, and no gap is given where it ends well below the cells' lowest transitions. The index is at 633 nm, from our DFT code's ε∞, with that spectrum's dispersion.", "check_against_measurements": {"summary": "Against measurements on dense films and bulk glasses of oxides and oxynitrides, this method's mean error, and its root-mean-square error in a change, were: density 1% low and 5% (45 cases); Young's modulus 18% low and 21% (29 cases); index 1% high and 3% (34 cases); dielectric constant κ 3% low and 37% (76 cases); Tauc gap 13% low and 23% (31 cases, and 1 with no value). Over amorphous materials of all sorts, they were 1% high and 2% for 50 bond lengths, and 1% high and 13% for 53 coordination numbers. No formation energy or thermal conductivity was compared. Those cases had ε∞ from VASP's finite field at one k-point, so the index and κ with our DFT code's ε∞ haven't been compared with measurements.", "properties": {"density": {"bar": "met", "least_change_taken_as_resolved": "12%"}, "Young's modulus": {"bar": "missed, with an error in a change of 21% (23% among films), against a bar of 11% and 64% for predicting no change", "least_change_taken_as_resolved": "26%"}, "refractive index": {"bar": "missed, with an error in a change of 4.1% among films, against a bar of 3.5% and 19% for predicting no change", "least_change_taken_as_resolved": "7%"}, "dielectric constant κ": {"bar": "missed, with an error in a change of 37% (45% among films), against a bar of 15% and 90% for predicting no change", "least_change_taken_as_resolved": "57%"}, "mean bond length": {"bar": "missed, with an error in a change of 2.7% among films, against a bar of 2% and 22% for predicting no change", "least_change_taken_as_resolved": "4%"}, "mean coordination number": {"bar": "missed, with an error in a change of 13% (15% among films), against a bar of 10% and 69% for predicting no change", "least_change_taken_as_resolved": "17%"}}}, "atoms_in_the_cell": {"Ge": 8, "In": 6, "O": 55, "Zn": 30}, "density_g_per_cm3": 5.49, "youngs_modulus_gpa": 73.735, "mean_coordination": 4.25, "mean_bond_length_angstrom": 1.974, "formation_energy_ev_per_atom": -1.635, "static_dielectric_constant": 12.546, "refractive_index": 2.042, "bulk_modulus_gpa": 78.039, "shear_modulus_gpa": 27.461, "electronic_dielectric_constant": 3.959, "hse06_gap_between_levels_at_gamma_ev": 2.633, "failures": [], "structure_from_the_learned_potential": {"cubic_cell_side_angstrom": 10.812, "positions_angstrom": {"Ge": [[4.053, 3.926, 3.587], [10.549, 3.633, 4.199], [6.243, 10.339, 5.888], [7.023, 0.503, 0.939], [0.132, 0.018, 7.331], [2.141, 8.9, 2.397], [2.173, 2.979, 6.107], [7.605, 5.294, 7.542]], "In": [[9.573, 8.346, 0.406], [7.085, 4.525, 1.912], [2.951, 6.31, 7.818], [8.12, 10.61, 9.04], [6.089, 8.043, 8.28], [1.363, 2.855, 9.638]], "O": [[3.494, 3.761, 5.238], [6.123, 0.229, 10.284], [3.138, 10.188, 9.491], [7.526, 5.334, 9.285], [9.075, 4.633, 6.849], [7.931, 5.646, 3.747], [10.449, 3.835, 9.006], [0.494, 1.781, 0.6], [8.84, 3.978, 0.962], [3.382, 2.805, 2.441], [2.385, 7.07, 9.851], [10.397, 6.525, 10.564], [9.483, 9.799, 7.545], [1.376, 7.314, 2.245], [7.327, 9.224, 4.983], [2.485, 9.333, 4.053], [7.396, 6.997, 7.024], [6.65, 9.919, 7.563], [9.399, 0.244, 3.381], [3.498, 5.489, 3.021], [1.369, 9.632, 6.909], [10.21, 1.338, 6.385], [5.457, 4.401, 0.643], [8.689, 0.454, 0.283], [4.495, 10.109, 5.909], [8.039, 1.779, 8.419], [4.14, 8.019, 7.4], [0.62, 2.385, 3.357], [5.315, 7.585, 10.119], [6.781, 9.793, 1.872], [3.723, 8.606, 1.546], [6.939, 1.925, 1.913], [1.909, 4.331, 0.423], [8.97, 7.989, 2.309], [4.557, 5.211, 8.463], [2.247, 3.735, 7.71], [2.19, 1.285, 5.922], [5.118, 7.919, 3.858], [0.849, 6.683, 7.597], [4.675, 0.483, 3.468], [5.83, 3.745, 3.667], [0.657, 0.949, 8.741], [3.372, 2.367, 9.986], [4.837, 1.706, 7.751], [6.544, 4.161, 6.673], [1.337, 10.21, 1.578], [10.025, 7.769, 5.114], [0.132, 5.165, 3.431], [6.418, 6.675, 1.746], [7.88, 8.66, 9.923], [6.901, 1.138, 5.441], [0.639, 3.844, 5.734], [8.908, 3.095, 4.39], [0.064, 9.292, 9.997], [2.463, 6.817, 5.531]], "Zn": [[4.486, 0.834, 9.477], [0.081, 4.991, 7.388], [6.575, 2.231, 7.296], [1.823, 6.14, 3.851], [9.535, 2.671, 7.7], [3.836, 3.502, 0.629], [0.13, 0.662, 2.403], [9.387, 2.237, 0.564], [1.403, 6.173, 0.538], [5.618, 5.595, 10.021], [1.469, 3.122, 1.825], [3.205, 0.338, 4.646], [6.689, 8.194, 0.588], [1.305, 10.715, 10.37], [0.891, 7.937, 5.96], [3.237, 9.859, 7.554], [7.462, 4.259, 4.987], [4.19, 3.38, 8.308], [0.613, 7.715, 9.159], [4.543, 6.834, 2.194], [5.029, 9.591, 2.834], [9.682, 6.67, 3.563], [9.298, 4.99, 10.193], [6.057, 1.731, 3.608], [3.581, 8.498, 10.327], [6.823, 7.156, 3.715], [8.716, 8.434, 6.307], [8.367, 9.523, 3.268], [3.861, 8.15, 5.3], [8.939, 1.179, 4.943]]}}, "structure_relaxed_by_dft": {"cubic_cell_side_angstrom": 10.753, "positions_angstrom": {"Ge": [[4.034, 3.891, 3.569], [10.476, 3.588, 4.177], [6.208, 10.254, 5.853], [7.002, 0.505, 0.936], [0.167, 0.053, 7.252], [2.092, 8.834, 2.408], [2.152, 2.978, 6.097], [7.522, 5.26, 7.511]], "In": [[9.553, 8.38, 0.401], [7.075, 4.483, 1.93], [2.923, 6.248, 7.768], [8.115, 10.546, 8.976], [6.074, 7.998, 8.278], [1.363, 2.885, 9.573]], "O": [[3.478, 3.738, 5.221], [6.109, 0.24, 10.218], [3.113, 10.14, 9.453], [7.479, 5.33, 9.254], [8.989, 4.596, 6.791], [7.901, 5.614, 3.75], [10.39, 3.857, 8.948], [0.512, 1.766, 0.582], [8.826, 3.966, 0.968], [3.361, 2.755, 2.437], [2.357, 7.017, 9.787], [10.339, 6.547, 10.5], [9.443, 9.775, 7.442], [1.324, 7.252, 2.255], [7.284, 9.126, 4.947], [2.401, 9.274, 4.072], [7.344, 6.96, 6.97], [6.618, 9.869, 7.53], [9.333, 0.236, 3.343], [3.471, 5.442, 2.978], [1.391, 9.587, 6.857], [10.162, 1.372, 6.315], [5.472, 4.309, 0.645], [8.675, 0.42, 0.288], [4.458, 10.044, 5.872], [7.998, 1.779, 8.391], [4.128, 7.966, 7.388], [0.644, 2.337, 3.374], [5.28, 7.553, 10.111], [6.737, 9.742, 1.874], [3.673, 8.553, 1.556], [6.939, 1.927, 1.918], [1.904, 4.31, 0.426], [8.9, 7.933, 2.259], [4.565, 5.202, 8.428], [2.257, 3.773, 7.685], [2.164, 1.274, 5.947], [5.072, 7.868, 3.84], [0.827, 6.691, 7.52], [4.612, 0.489, 3.446], [5.809, 3.719, 3.661], [0.665, 1.002, 8.66], [3.357, 2.353, 9.927], [4.787, 1.674, 7.684], [6.456, 4.121, 6.652], [1.28, 10.117, 1.555], [9.994, 7.739, 5.031], [0.137, 5.099, 3.373], [6.389, 6.61, 1.754], [7.839, 8.598, 9.847], [6.866, 1.112, 5.404], [0.624, 3.851, 5.71], [8.828, 3.058, 4.33], [0.036, 9.317, 9.874], [2.477, 6.733, 5.509]], "Zn": [[4.469, 0.827, 9.431], [0.036, 5.021, 7.333], [6.536, 2.192, 7.251], [1.808, 6.067, 3.841], [9.489, 2.671, 7.657], [3.825, 3.47, 0.639], [0.128, 0.658, 2.39], [9.352, 2.226, 0.542], [1.373, 6.139, 0.54], [5.574, 5.573, 10.026], [1.462, 3.093, 1.827], [3.151, 0.326, 4.642], [6.685, 8.136, 0.613], [1.306, 10.707, 10.311], [0.926, 7.934, 5.866], [3.243, 9.822, 7.521], [7.41, 4.227, 4.983], [4.212, 3.367, 8.279], [0.607, 7.716, 9.08], [4.518, 6.794, 2.17], [4.983, 9.541, 2.813], [9.648, 6.618, 3.494], [9.251, 5.006, 10.148], [6.019, 1.708, 3.591], [3.543, 8.446, 10.277], [6.796, 7.133, 3.731], [8.7, 8.352, 6.268], [8.326, 9.448, 3.257], [3.871, 8.073, 5.316], [8.873, 1.148, 4.913]]}}, "run_times": ["r²SCAN response to a field in our DFT code, 4 runs (99 to 104 atoms): 26 to 34 s each on one H100."]}